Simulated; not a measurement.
{"formula": "La3Ru2Ag", "space_group": "P4/mmm", "property": "relaxed structure and formation energy", "method": {"name": "r²SCAN", "program": "dft", "known_error": "On alloys and other crystals with few anions or none in our tests, it missed measured formation enthalpies by 0.05 eV per atom and volumes by 1.5% on average. Its competing phases and elements may have used any of our builds. Put on one zero, their energies agreed within 0.13 meV per atom in nine of ten, but about one magnetic run in fifty ended in another state."}, "notes": ["A learned potential took the relaxation's first steps, and DFT finished it. No distortion of lower symmetry was looked for, except any that an order of spins or orbitals brings, so the crystal may be unstable against one.", "The hull is built from a list of measured and predicted phases of these elements, in the same method. Most of those were relaxed by a learned potential and then loosely by DFT, which in a few left the potential's cell as it was.", "In our tests the cohesive energies of 22 transition metals missed by 0.4 eV per atom on average, and a compound carries its elements' errors in proportion.", "The states at the Fermi level are averaged over about 0.1 eV.", "A label such as La1 counts that element's sites, in the structure's order.", "The formation energy is relative to double hcp La, hcp Ru and fcc Ag.", "Our list of phases has no other structure of this formula, so none was compared."], "structure": {"cell": {"a": 3.529, "c": 11.628}, "sites": [["La", "1a", 0, 0, 0], ["La", "2g", 0, 0, 0.307], ["Ru", "2h", 0.5, 0.5, 0.1632], ["Ag", "1d", 0.5, 0.5, 0.5]], "relaxed_in": "r²SCAN", "before_relaxation": {"source": "a calculated one from the Alexandria database", "space_group": "P4/mmm", "cell": {"a": 3.534, "c": 11.672}, "sites": [["La", "1a", 0, 0, 0], ["La", "2g", 0, 0, 0.3077], ["Ru", "2h", 0.5, 0.5, 0.1629], ["Ag", "1d", 0.5, 0.5, 0.5]]}}, "values": {"formation_energy_eV_per_atom": -0.219, "energy_above_hull_meV_per_atom": 58, "cohesive_energy_eV_per_atom": 4.76, "band_gap_eV": 0.0, "states_at_fermi_level_per_eV_per_atom": 0.41, "unenhanced_sommerfeld_coefficient_mJ_per_K2_per_mol_of_atoms": 0.97, "density_g_per_cm3": 8.33, "volume_Å3_per_atom": 24.14, "magnetic_order": "none", "dimensions_of_bonding": 3, "is_polar": false, "nearest_neighbours_Å": {"La–Ru": 3.0, "La–Ag": 3.36}, "neighbours": {"La1": "8 Ru at 3.14 Å and 6 La (4 at 3.53 and 2 at 3.57 Å)", "La2": "4 Ru at 3.00 Å, 4 Ag at 3.36 Å and 5 La (4 at 3.53 and 1 at 3.57 Å)", "Ru": "8 La (4 at 3.00 and 4 at 3.14 Å) and 4 Ru at 3.53 Å", "Ag": "8 La at 3.36 Å and 4 Ag at 3.53 Å"}, "shortest_distances_of_other_pairs_Å": {"Ru–Ag": 3.92}, "lowest_mixture_of_other_formulas": [{"formula": "LaRu", "space_group": "P6_3/mmc", "share_of_atoms": 0.5, "formation_energy_eV_per_atom": -0.244, "structure_is_from": "OQMD"}, {"formula": "LaAg2", "space_group": "Imma", "share_of_atoms": 0.25, "formation_energy_eV_per_atom": -0.3, "structure_is_from": "the Materials Project"}, {"formula": "La2Ru", "space_group": "Pnma", "share_of_atoms": 0.25, "formation_energy_eV_per_atom": -0.319, "structure_is_from": "OQMD"}], "energy_above_that_mixture_meV_per_atom": 58}, "notes_on_the_results": {"notes": ["No lower state came from starting with parallel spins."]}, "run_times": {"relaxation_and_ground_state": ["The learned potential PET-MAD, first guess at the structure, which DFT may not use (6 atoms): 12 s on 4 vCPUs (AMD EPYC).", "r²SCAN single point, 5 runs (6 atoms): from 8 s (200 k-points, light settings) to 15 s (588 k-points) on 4 vCPUs (AMD EPYC), summing to 58 s.", "r²SCAN relaxation (6 atoms, 256 k-points, 6 steps): 22 s on 4 vCPUs (AMD EPYC).", "r²SCAN relaxation (6 atoms, 588 k-points, 4 steps): 11 s on 16 vCPUs (AMD EPYC).", "r²SCAN single point with band energies (6 atoms, 324 k-points, bands at 156 k-points): 19 s on 4 vCPUs (AMD EPYC).", "Together these used 10 vCPU-minutes."]}}